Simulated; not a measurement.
{"formula": "Mn3Ge", "space_group": "Pm-3m", "property": "dilute substitutional solute", "of": {"solute": "Ba"}, "method": {"name": "r²SCAN supercell, relaxed in a fixed cell and corrected for its strain", "program": "dft", "known_error": "In pure non-magnetic metals, plain r²SCAN missed 22 measured heats of solution by 0.13 eV on average and up to 0.5, 32 changes of volume by 0.6 Å³ and up to 3.8, with transition metals' the worst, and 18 bindings with a vacancy by 0.07 eV and up to 0.2, and all three heats at saturation were 0.3 to 0.7 eV too high; no compound was checked; no magnet was checked in this functional."}, "notes": ["One atom of Ba took the place of one of Mn or Ge in an antiferromagnetic supercell of 64 atoms that repeats every 10.7 Å, and the atoms were relaxed in the fixed cell. Each of three unlike sites was calculated.", "The remaining notes are on the crystal's structure and ground state.", "A real form can lie above another if it is made at high pressure or temperature. DFT can also misrank two forms, as r²SCAN puts rutile above anatase, and hcp Co above bcc.", "A non-collinear magnetic order, of which none was calculated, may be lower.", "r²SCAN can give a metal moments that are too large, or that the real one lacks, and can choose the wrong order.", "r²SCAN's large moments on Mn made several metals' volumes over 5% too large in our tests."], "caution": "The crystal's structure or ground state is in some doubt; see the notes after the results.", "values": {"replaces": "Mn", "heat_of_solution_from_its_element_eV": 4.35, "chemical_potential_of_the_replaced_atom_for_that_heat_from_its_element_eV": -0.05, "heat_of_solution_at_saturation_eV": 5.76, "change_of_volume_Å3_per_solute_atom": 37.8}, "structure": {"cell": {"a": 3.809}, "sites": [["Mn", "3c", 0, 0.5, 0.5], ["Ge", "1a", 0, 0, 0]], "relaxed_in": "r²SCAN", "starting_structure": "a calculated one from the Materials Project"}, "ground_state": {"method": "r²SCAN", "program": "dft", "energy_above_hull_meV_per_atom": 21, "magnetic_order": "antiferromagnetic"}, "notes_on_the_results": {"notes": ["Its heat of solution on Mn is 4.35 eV, counted from bcc Ba (space group Im-3m). By these energies the host lies above a mixture of other phases, and so can't grow in equilibrium. The conditions that those would set stand in for its growth, with a chemical potential, counted from the element at 0 K, of −0.05 eV for Mn. The heat would be 4.38 eV on Mn and 4.67 eV on Ge. At saturation the heat on Mn is 5.76 eV, with chemical potentials, counted from the elements at 0 K, of −1.42 eV for Ba and −0.05 eV for Mn, in equilibrium with solid Mn₄Ge from our own calculations, solid Mn₅Ge₂ from the Materials Project and solid BaMn₂Ge₂ from the Materials Project. That heat depends on how stable solid Mn₄Ge really is, for which only a predicted structure was used. The higher the heat at saturation, the less dissolves. The host lies 21 meV per atom above its competing phases of other formulas, and is taken as level with them for the chemical potentials, which is a convention: setting them by the host and some of those phases could move a heat by many times that much.", "With the Ba on Mn, relaxing moves the nearest atoms: 4 Ge by 0.18 to 0.31 Å outwards; 8 Mn by 0.11 Å outwards on average. The Ba ends 0.07 Å off the site, and as nearest neighbours has 8 Mn at 2.81 Å and 4 Ge at 2.89 to 2.96 Å. By the cell's stress and the host's bulk modulus, each atom of Ba would swell the crystal by 37.8 Å³, or 274% of a mean atom's volume. For the fixed cell's strain, 0.28 eV has been taken off its energy there. For a large misfit, larger cells changed the heats by up to 0.2 eV in our three tests, and may change them by more. The Ba itself has next to no moment. The cell has a net moment of 2.02 μB.", "On Mn the Ba would change the volume by +36.6 Å³, and has 8 Mn at 2.76 to 2.87 Å and 4 Ge at 2.96 Å. On Ge it would change the volume by +25.6 Å³, and has 12 Mn at 2.78 to 2.88 Å.", "No site between the atoms was calculated. Each cell was relaxed again after the Ba had been pushed 0.3 Å off its place, so that no symmetry could hold it. That gained no more than 0.02 eV. A lower form may still have been missed. Zero-point motion and the entropy of vibrations are left out.", "The remaining notes are on the crystal's structure and ground state.", "Another structure of this formula, one from our own calculations in space group I4/mmm, lies 15 meV per atom below the crystal.", "In its magnetic order, a distortion strains the crystal by up to 1.4% and shifts atoms by up to 0.07 Å, which is averaged out in the structure that is given."]}, "run_times": {"this_property": ["Choice of a supercell: 3 s on 16 vCPUs (AMD EPYC).", "r²SCAN single point, 6 runs (spin-polarised): from 14 s (8 atoms, 1,536 k-points) to 9.4 min (64 atoms, 192 k-points) on 16 vCPUs (AMD EPYC), summing to 21 min.", "r²SCAN relaxation in a fixed cell, 9 runs (64 atoms, 16 k-points, spin-polarised): from 93 s (6 steps) to 4.2 min (7 steps) on 16 vCPUs (AMD EPYC), summing to 24 min.", "Together these used 12 vCPU-hours.", "Its runs, timed or not, include those on the perfect crystal, but not any shared ones behind its elements' energies and its competing phases."]}}